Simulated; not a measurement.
{"material": "Sc₃CoC₄ on 3C-SiC(001)", "family": "contacts to silicon carbide", "design": {"semiconductor": "3C-SiC", "face": "(001)", "contact": "Sc3CoC4"}, "name": "Sc₃CoC₄ on 3C-SiC(001)", "semiconductor": "3C-SiC", "semiconductor_face": "(001)", "contact": "Sc3CoC4", "contact_structure": "relaxed from COD 4109719", "contact_space_group": "Immm", "spin": "none, so any magnetic order is left out", "terminating_element": null, "segregated_element": null, "method": "Periodic cells of alternating semiconductor and contact, each with two interfaces and its own orientation of the contact, which takes the strain. The learned potential PET-MAD chose each cell's endings and arrangement. Our DFT code then relaxed all but the semiconductor's middle in r²SCAN (PAW, 480 eV). A barrier joins r²SCAN's Fermi level to the bulk's HSE06 band edges through the electrostatic potential in that middle, with spin–orbit coupling in the valence edge. It and the interface energy are means of the cell's two interfaces. The interface energy is against the bulk semiconductor and the strained contact, whose strain energy is the learned potential's, at the chemical potentials given, which are in the middle of any range that is left free, and against the pure element for any added atoms. That with no reservoir has each cell at the potentials that favour it least, of those that the two crystals allow. A relaxation has settled once its forces are under 0.12 eV/Å and the next step promises under 0.03 eV, or once they are under 0.35 eV/Å and two steps have gained under 0.03 eV.", "check_against_measurements": {"summary": "This method failed its comparison with measurements on such contacts. Against 8 published barriers of cleanly laid or reacted contacts on bare 6H-SiC, it was 0.39 eV off (root mean square), and 0.18 eV too high on average. Seven more, on oxygen-covered 3C-SiC, were 0.71 eV too low. Over all 15, the difference between two contacts was 0.51 eV off, which is worse than the 0.41 eV of predicting none, and had the right sign in only 12 of 23 pairs that differ by 0.2 eV or more. Most compounds, and interface energies, are unchecked. The calculated gaps are 0.11 to 0.14 eV under the measured ones in Hara's thesis (Kyoto University). So these values are this method's, and aren't known to be a real contact's.", "properties": {}}, "notes": ["every interface is clean and at 0 K; the search lets the outer 3 to 4 Å of each crystal mix, which for a reactive metal can take up most or all of the contact, as that may be only 11 Å thick", "the search is short and can miss the lowest arrangement, and the barriers have no image lowering or band bending", "the k-mesh is shifted to leave out the zone's centre, so states at a band's very edge aren't sampled; a negative barrier means that the Fermi level lies in the band, and its size is rough", "VASP supplied the band edges' small steps from the k-mesh to the true extrema, and the spin–orbit shift"], "electron_barrier_eV": 0.39, "hole_barrier_eV": 1.83, "hse06_band_gap_eV": 2.22, "interface_energy_J_per_m2": 1.55, "interface_energy_with_no_reservoir_J_per_m2": 2.64, "values_are": "means over the cells", "cells_without_a_result": 0, "barrier_standard_error_eV": 0.2, "barrier_standard_error_is": "from these cells' scatter", "chemical_potentials_against_the_elements_eV": {"Si": -0.36, "C": -0.36, "Sc": -0.58, "Co": -1.73}, "cells": [{"contact_face": "(101)", "contact_strains_percent": [5.3, 0.9], "area_angstrom2": 56.9, "formula": "C86Co8Sc30Si60", "electron_barrier_eV": 0.19, "hole_barrier_eV": 2.03, "interface_energy_J_per_m2": 1.52, "k_mesh": [4, 4, 1], "largest_force_eV_per_angstrom": 0.215, "relaxation_settled": true, "thickest_mixed_layer_angstrom": 0.0, "contact_atoms": 70, "contact_atoms_over_3.6_angstrom_from_the_semiconductors": 50, "structure_from_the_learned_potential": {"lattice_angstrom": [[3.079, 6.157, 0.0], [-6.157, 6.157, 0.0], [2.014, -4.146, 36.626]], "species": ["Sc", "Sc", "C", "C", "C", "C", "Co", "Co", "C", "C", "C", "C", "Sc", "Sc", "Sc", "Sc", "Sc", "Sc", "Si", "Si", "Si", "Si", "Si", "Si", "C", "C", "C", "C", "C", "C", "Si", "Si", "Si", "Si", "Si", "Si", "C", "C", "C", "C", "C", "C", "Si", "Si", "Si", "Si", "Si", "Si", "C", "C", "C", "C", "C", "C", "Si", "Si", "Si", "Si", "Si", "Si", "C", "C", "C", "C", "C", "C", "Si", "Si", "Si", "Si", "Si", "Si", "C", "C", "C", "C", "C", "C", "Si", "Si", "Si", "Si", "Si", "Si", "C", "C", "C", "C", "C", "C", "Si", "Si", "Si", "Si", "Si", "Si", "C", "C", "C", "C", "C", "C", "Si", "Si", "Si", "Si", "Si", "Si", "C", "C", "C", "C", "C", "C", "Si", "Si", "Si", "Si", "Si", "Si", "C", "C", "C", "C", "C", "C", "Si", "Si", "Si", "Si", "Si", "Si", "Sc", "Sc", "Sc", "Sc", "Sc", "Sc", "C", "C", "C", "C", "Co", "Co", "C", "C", "C", "C", "Sc", "Sc", "Sc", "Sc", "Sc", "Sc", "C", "C", "C", "C", "Co", "Co", "C", "C", "C", "C", "Sc", "Sc", "Sc", "Sc", "Sc", "Sc", "C", "C", "C", "C", "Co", "Co", "C", "C", "C", "C", "Sc", "Sc", "Sc", "Sc"], "cartesian_positions_angstrom": [[-2.349, 3.75, -15.014], [-5.427, 6.829, -15.014], [-0.235, 4.819, -14.367], [-3.313, 7.898, -14.366], [-4.364, 8.948, -14.36], [-1.285, 5.869, -14.36], [1.842, 4.872, -14.082], [-1.237, 7.95, -14.081], [0.857, 8.0, -13.685], [-2.221, 11.078, -13.685], [1.885, 6.949, -13.669], [-1.194, 10.028, -13.669], [-0.102, 2.907, -13.012], [-3.18, 5.986, -13.012], [0.032, 6.153, -12.458], [-3.047, 9.232, -12.458], [-0.008, 9.174, -11.92], [-3.086, 12.252, -11.92], [-1.418, 4.652, -10.4], [-4.496, 7.731, -10.4], [-1.701, 7.668, -10.364], [1.378, 4.589, -10.364], [-4.574, 4.619, -10.309], [-1.496, 1.541, -10.31], [-1.555, 3.104, -9.27], [-4.634, 6.182, -9.27], [-1.547, 6.156, -9.258], [1.532, 3.078, -9.258], [-1.519, 9.224, -9.251], [1.56, 6.145, -9.252], [-3.081, 9.249, -8.171], [-0.002, 6.17, -8.171], [-3.081, 6.154, -8.17], [-0.003, 3.075, -8.17], [-3.075, 3.079, -8.157], [-6.153, 6.158, -8.157], [-3.08, 7.701, -7.093], [-0.002, 4.622, -7.094], [-3.083, 4.62, -7.085], [0.005, 7.701, -7.084], [-0.005, 1.541, -7.084], [-3.073, 10.779, -7.083], [-1.54, 7.698, -5.99], [1.538, 4.62, -5.991], [-4.617, 7.699, -5.99], [-1.539, 4.62, -5.99], [-1.539, 1.54, -5.984], [-1.538, 10.776, -5.984], [-1.539, 3.08, -4.904], [-1.54, 6.159, -4.906], [-1.54, 9.237, -4.903], [-4.618, 6.16, -4.904], [1.539, 3.081, -4.906], [1.539, 6.157, -4.903], [3.079, 6.157, -3.81], [0.0, 3.079, -3.81], [0.0, 6.157, -3.81], [0.0, 9.236, -3.81], [-3.079, 6.157, -3.81], [-3.079, 9.236, -3.81], [0.0, 1.539, -2.721], [0.0, 4.618, -2.721], [0.0, 7.696, -2.721], [-3.079, 4.618, -2.721], [-3.079, 7.696, -2.721], [-3.079, 10.775, -2.721], [-1.539, 10.775, -1.633], [-4.618, 7.696, -1.633], [1.539, 4.618, -1.633], [1.539, 7.696, -1.633], [-1.539, 4.618, -1.633], [-1.539, 7.696, -1.633], [-4.618, 6.157, -0.544], [1.539, 3.079, -0.544], [1.539, 6.157, -0.544], [-1.539, 3.079, -0.544], [-1.539, 6.157, -0.544], [-1.539, 9.236, -0.544], [0.0, 9.236, 0.544], [-3.079, 6.157, 0.544], [-3.079, 9.236, 0.544], [3.079, 6.157, 0.544], [0.0, 3.079, 0.544], [0.0, 6.157, 0.544], [-3.079, 4.618, 1.633], [-3.079, 7.696, 1.633], [-3.079, 10.775, 1.633], [0.0, 1.539, 1.633], [0.0, 4.618, 1.633], [0.0, 7.696, 1.633], [1.539, 7.696, 2.721], [-1.539, 4.618, 2.721], [-1.539, 7.696, 2.721], [-1.539, 10.775, 2.721], [-4.618, 7.696, 2.721], [1.539, 4.618, 2.721], [-1.539, 3.079, 3.81], [-1.539, 6.157, 3.81], [-1.539, 9.236, 3.81], [-4.618, 6.157, 3.81], [1.539, 3.079, 3.81], [1.539, 6.157, 3.81], [3.079, 6.152, 4.897], [-0.0, 3.078, 4.896], [0.002, 6.15, 4.891], [0.001, 9.238, 4.897], [-3.079, 6.154, 4.896], [-3.078, 9.236, 4.892], [0.001, 7.688, 5.979], [-3.081, 7.7, 5.984], [0.002, 1.538, 5.989], [0.002, 4.617, 5.999], [-3.08, 10.767, 6.0], [-3.079, 4.62, 6.005], [-1.536, 7.689, 7.047], [1.536, 7.693, 7.058], [-4.615, 7.696, 7.066], [1.54, 4.605, 7.076], [-1.533, 4.618, 7.089], [-1.545, 10.776, 7.089], [-1.525, 3.073, 8.157], [1.558, 6.136, 8.152], [-1.527, 9.21, 8.147], [-1.558, 6.174, 8.172], [-4.617, 6.167, 8.173], [1.517, 3.079, 8.191], [0.013, 6.247, 9.21], [-3.073, 9.079, 9.218], [-3.044, 3.06, 9.257], [0.02, 0.227, 9.268], [-3.111, 6.206, 9.305], [-0.034, 2.852, 9.31], [1.594, 4.618, 10.792], [-1.487, 7.693, 10.93], [-1.548, 10.744, 11.356], [1.53, 7.638, 11.432], [-1.394, 4.687, 11.929], [-4.472, 7.797, 11.978], [0.737, 5.784, 12.595], [-3.397, 9.923, 12.601], [-2.356, 8.892, 12.608], [-0.314, 6.805, 12.634], [2.808, 5.829, 13.004], [-0.276, 8.922, 13.021], [-4.348, 5.884, 13.282], [-3.301, 4.835, 13.294], [-1.27, 2.813, 13.299], [-0.218, 1.759, 13.321], [0.849, 3.875, 13.944], [-2.229, 6.944, 13.957], [0.95, 7.044, 14.581], [-2.139, 10.134, 14.574], [-5.155, 7.104, 15.162], [-2.076, 4.026, 15.159], [-4.053, 9.226, 15.766], [-0.973, 6.145, 15.764], [0.04, 5.129, 15.769], [-3.039, 8.211, 15.764], [2.133, 5.157, 16.167], [-0.945, 8.24, 16.156], [-5.016, 5.19, 16.587], [-1.936, 2.113, 16.587], [-0.914, 1.092, 16.593], [-3.993, 4.17, 16.591], [0.186, 3.209, 17.172], [-2.891, 6.288, 17.173], [0.254, 6.359, 17.782], [-2.822, 9.435, 17.781], [-5.831, 6.427, 18.392], [-2.752, 3.348, 18.39], [-4.732, 8.55, 18.97], [-1.654, 5.472, 18.969], [-0.634, 4.448, 18.972], [-3.712, 7.527, 18.972], [1.454, 4.479, 19.391], [-1.625, 7.557, 19.395], [-2.61, 10.666, 19.79], [0.469, 7.587, 19.791], [1.484, 6.573, 19.794], [-1.594, 9.651, 19.795], [-0.489, 2.531, 20.404], [-3.568, 5.609, 20.404], [-0.435, 5.668, 20.987], [-3.514, 8.747, 20.987]]}, "structure_relaxed_in_r2scan": {"lattice_angstrom": [[3.079, 6.157, 0.0], [-6.157, 6.157, 0.0], [1.876, -4.26, 36.764]], "species": ["Sc", "Sc", "C", "C", "C", "C", "Co", "Co", "C", "C", "C", "C", "Sc", "Sc", "Sc", "Sc", "Sc", "Sc", "Si", "Si", "Si", "Si", "Si", "Si", "C", "C", "C", "C", "C", "C", "Si", "Si", "Si", "Si", "Si", "Si", "C", "C", "C", "C", "C", "C", "Si", "Si", "Si", "Si", "Si", "Si", "C", "C", "C", "C", "C", "C", "Si", "Si", "Si", "Si", "Si", "Si", "C", "C", "C", "C", "C", "C", "Si", "Si", "Si", "Si", "Si", "Si", "C", "C", "C", "C", "C", "C", "Si", "Si", "Si", "Si", "Si", "Si", "C", "C", "C", "C", "C", "C", "Si", "Si", "Si", "Si", "Si", "Si", "C", "C", "C", "C", "C", "C", "Si", "Si", "Si", "Si", "Si", "Si", "C", "C", "C", "C", "C", "C", "Si", "Si", "Si", "Si", "Si", "Si", "C", "C", "C", "C", "C", "C", "Si", "Si", "Si", "Si", "Si", "Si", "Sc", "Sc", "Sc", "Sc", "Sc", "Sc", "C", "C", "C", "C", "Co", "Co", "C", "C", "C", "C", "Sc", "Sc", "Sc", "Sc", "Sc", "Sc", "C", "C", "C", "C", "Co", "Co", "C", "C", "C", "C", "Sc", "Sc", "Sc", "Sc", "Sc", "Sc", "C", "C", "C", "C", "Co", "Co", "C", "C", "C", "C", "Sc", "Sc", "Sc", "Sc"], "cartesian_positions_angstrom": [[-2.309, 3.755, -15.085], [-5.387, 6.833, -15.082], [-0.179, 4.847, -14.385], [-3.255, 7.924, -14.383], [-4.3, 8.959, -14.368], [-1.222, 5.883, -14.367], [1.888, 4.882, -14.076], [-1.193, 7.958, -14.067], [0.891, 7.995, -13.725], [-2.185, 11.072, -13.726], [1.908, 6.965, -13.711], [-1.171, 10.041, -13.71], [-0.07, 2.922, -13.034], [-3.149, 5.999, -13.033], [0.066, 6.151, -12.458], [-3.015, 9.231, -12.458], [0.015, 9.186, -11.966], [-3.064, 12.265, -11.967], [-1.386, 4.648, -10.404], [-4.465, 7.727, -10.403], [-1.665, 7.683, -10.365], [1.413, 4.605, -10.364], [-4.629, 4.585, -10.328], [-1.55, 1.505, -10.328], [-1.558, 3.086, -9.28], [-4.634, 6.166, -9.28], [-1.537, 6.152, -9.252], [1.542, 3.074, -9.249], [-1.526, 9.221, -9.217], [1.551, 6.142, -9.214], [-3.081, 9.237, -8.159], [-0.005, 6.166, -8.159], [-3.08, 6.142, -8.184], [-0.003, 3.066, -8.184], [-3.074, 3.085, -8.153], [-6.151, 6.16, -8.154], [-3.084, 7.682, -7.084], [0.004, 4.61, -7.089], [-3.084, 4.623, -7.066], [0.009, 7.703, -7.07], [-0.006, 1.543, -7.073], [-3.079, 10.776, -7.074], [-1.54, 7.697, -5.993], [1.538, 4.617, -5.985], [-4.62, 7.694, -5.989], [-1.533, 4.621, -5.992], [-1.538, 1.541, -5.98], [-1.546, 10.77, -5.985], [-1.54, 3.084, -4.898], [-1.54, 6.159, -4.9], [-1.539, 9.232, -4.896], [-4.617, 6.153, -4.898], [1.54, 3.075, -4.899], [1.539, 6.158, -4.896], [3.079, 6.157, -3.81], [0.0, 3.079, -3.81], [0.0, 6.157, -3.81], [0.0, 9.236, -3.81], [-3.079, 6.157, -3.81], [-3.079, 9.236, -3.81], [0.0, 1.539, -2.721], [0.0, 4.618, -2.721], [0.0, 7.696, -2.721], [-3.079, 4.618, -2.721], [-3.079, 7.696, -2.721], [-3.079, 10.775, -2.721], [-1.539, 10.775, -1.633], [-4.618, 7.696, -1.633], [1.539, 4.618, -1.633], [1.539, 7.696, -1.633], [-1.539, 4.618, -1.633], [-1.539, 7.696, -1.633], [-4.618, 6.157, -0.544], [1.539, 3.079, -0.544], [1.539, 6.157, -0.544], [-1.539, 3.079, -0.544], [-1.539, 6.157, -0.544], [-1.539, 9.236, -0.544], [0.0, 9.236, 0.544], [-3.079, 6.157, 0.544], [-3.079, 9.236, 0.544], [3.079, 6.157, 0.544], [0.0, 3.079, 0.544], [0.0, 6.157, 0.544], [-3.079, 4.618, 1.633], [-3.079, 7.696, 1.633], [-3.079, 10.775, 1.633], [0.0, 1.539, 1.633], [0.0, 4.618, 1.633], [0.0, 7.696, 1.633], [1.539, 7.696, 2.721], [-1.539, 4.618, 2.721], [-1.539, 7.696, 2.721], [-1.539, 10.775, 2.721], [-4.618, 7.696, 2.721], [1.539, 4.618, 2.721], [-1.539, 3.079, 3.81], [-1.539, 6.157, 3.81], [-1.539, 9.236, 3.81], [-4.618, 6.157, 3.81], [1.539, 3.079, 3.81], [1.539, 6.157, 3.81], [3.079, 6.159, 4.902], [-0.001, 3.077, 4.902], [0.0, 6.156, 4.894], [0.0, 9.234, 4.903], [-3.08, 6.157, 4.902], [-3.078, 9.238, 4.895], [-0.007, 7.687, 5.985], [-3.08, 7.702, 5.984], [0.01, 1.542, 6.002], [-0.005, 4.622, 5.985], [-3.082, 10.769, 5.983], [-3.068, 4.618, 5.998], [-1.544, 7.69, 7.072], [1.533, 7.701, 7.073], [-4.604, 7.696, 7.1], [1.535, 4.611, 7.064], [-1.529, 4.618, 7.099], [-1.544, 10.779, 7.072], [-1.535, 3.074, 8.166], [1.555, 6.145, 8.126], [-1.522, 9.224, 8.133], [-1.547, 6.173, 8.194], [-4.613, 6.151, 8.163], [1.528, 3.095, 8.187], [0.034, 6.154, 9.237], [-3.05, 9.26, 9.238], [-3.062, 3.216, 9.289], [0.017, 0.087, 9.282], [-3.112, 5.986, 9.33], [-0.03, 2.947, 9.324], [1.578, 4.603, 10.884], [-1.498, 7.681, 10.861], [-1.547, 10.694, 11.365], [1.53, 7.629, 11.35], [-1.396, 4.688, 11.935], [-4.476, 7.758, 11.925], [0.721, 5.788, 12.62], [-3.392, 9.878, 12.632], [-2.361, 8.861, 12.617], [-0.311, 6.804, 12.624], [2.803, 5.813, 12.97], [-0.276, 8.883, 12.976], [-4.356, 5.839, 13.268], [-3.317, 4.798, 13.283], [-1.276, 2.758, 13.269], [-0.238, 1.718, 13.277], [0.848, 3.848, 13.988], [-2.23, 6.929, 13.983], [0.921, 7.001, 14.609], [-2.163, 10.086, 14.61], [-5.197, 7.045, 15.186], [-2.119, 3.968, 15.184], [-4.081, 9.176, 15.808], [-1.005, 6.1, 15.81], [0.018, 5.086, 15.796], [-3.058, 8.162, 15.801], [2.089, 5.097, 16.226], [-0.985, 8.18, 16.205], [-5.067, 5.13, 16.612], [-1.992, 2.051, 16.614], [-0.959, 1.023, 16.623], [-4.038, 4.099, 16.624], [0.14, 3.15, 17.22], [-2.938, 6.228, 17.22], [0.202, 6.299, 17.833], [-2.867, 9.368, 17.833], [-5.886, 6.358, 18.448], [-2.808, 3.28, 18.447], [-4.788, 8.485, 19.056], [-1.71, 5.411, 19.055], [-0.679, 4.383, 19.04], [-3.754, 7.462, 19.038], [1.402, 4.412, 19.437], [-1.682, 7.486, 19.458], [-2.681, 10.58, 19.86], [0.394, 7.503, 19.858], [1.412, 6.484, 19.867], [-1.665, 9.558, 19.865], [-0.551, 2.464, 20.481], [-3.629, 5.541, 20.483], [-0.505, 5.579, 21.057], [-3.59, 8.666, 21.058]]}}, {"contact_face": "(101)", "contact_strains_percent": [-0.7, -4.9], "area_angstrom2": 75.8, "formula": "C122Co9Sc35Si89", "electron_barrier_eV": 0.59, "hole_barrier_eV": 1.63, "interface_energy_J_per_m2": 1.57, "rough_electron_barriers_at_the_semiconductors_upper_and_lower_faces_from_the_field_in_its_middle_eV": [0.22, 0.96], "k_mesh": [4, 4, 1], "largest_force_eV_per_angstrom": 0.096, "relaxation_settled": true, "thickest_mixed_layer_angstrom": 0.5, "contact_atoms": 80, "contact_atoms_over_3.6_angstrom_from_the_semiconductors": 48, "structure_from_the_learned_potential": {"lattice_angstrom": [[6.157, 6.157, 0.0], [-6.157, 6.157, 0.0], [-2.434, 2.49, 36.64]], "species": ["C", "C", "C", "C", "C", "C", "Co", "Co", "Co", "C", "C", "C", "C", "C", "C", "Sc", "Sc", "Sc", "Sc", "Sc", "Sc", "Sc", "Sc", "Sc", "C", "C", "C", "C", "C", "C", "Si", "Si", "Si", "Si", "Si", "Si", "Si", "Si", "C", "C", "C", "C", "C", "C", "C", "C", "Si", "Si", "Si", "Si", "Si", "Si", "Si", "Si", "C", "C", "C", "C", "C", "C", "C", "C", "Si", "Si", "Si", "Si", "Si", "Si", "Si", "Si", "C", "C", "C", "C", "C", "C", "C", "C", "Si", "Si", "Si", "Si", "Si", "Si", "Si", "Si", "C", "C", "C", "C", "C", "C", "C", "C", "Si", "Si", "Si", "Si", "Si", "Si", "Si", "Si", "C", "C", "C", "C", "C", "C", "C", "C", "Si", "Si", "Si", "Si", "Si", "Si", "Si", "Si", "C", "C", "C", "C", "C", "C", "C", "C", "Si", "Si", "Si", "Si", "Si", "Si", "Si", "Si", "C", "C", "C", "C", "C", "C", "C", "C", "Si", "Si", "Si", "Si", "Si", "Si", "Si", "Si", "C", "C", "C", "C", "C", "C", "C", "C", "Si", "Si", "Si", "Si", "Si", "Si", "Si", "Si", "C", "C", "C", "C", "C", "C", "C", "C", "Si", "Si", "Si", "Si", "Si", "Si", "Si", "Si", "C", "C", "C", "C", "C", "C", "C", "C", "Si", "Si", "Si", "Si", "Si", "Si", "Si", "Si", "Sc", "Sc", "Si", "Sc", "Sc", "Sc", "Sc", "Sc", "Sc", "C", "C", "C", "C", "C", "C", "Co", "Co", "Co", "C", "C", "C", "C", "C", "C", "Sc", "Sc", "Sc", "Sc", "Sc", "Sc", "Sc", "Sc", "Sc", "C", "C", "C", "C", "C", "C", "Co", "Co", "Co", "C", "C", "C", "C", "C", "C", "Sc", "Sc", "Sc", "Sc", "Sc", "Sc", "Sc", "Sc", "Sc"], "cartesian_positions_angstrom": [[-1.496, 2.565, -15.056], [0.604, 8.683, -15.044], [-0.82, 8.686, -15.035], [1.238, 2.534, -15.015], [-3.478, 8.67, -14.962], [3.242, 8.691, -14.978], [1.932, 10.102, -14.628], [-0.125, 3.928, -14.594], [-2.16, 10.067, -14.557], [0.586, 11.515, -14.352], [-0.831, 11.5, -14.311], [-2.868, 5.364, -14.223], [2.654, 5.291, -14.126], [1.231, 5.276, -14.135], [-1.459, 5.283, -14.093], [-0.176, 1.353, -13.787], [1.89, 7.436, -13.495], [-2.052, 7.455, -13.494], [-0.062, 9.625, -12.965], [1.972, 3.279, -12.86], [-2.311, 3.427, -12.806], [-4.407, 5.917, -12.439], [4.125, 5.71, -12.378], [-0.039, 5.477, -12.284], [-0.003, 7.638, -11.728], [3.13, 7.618, -11.6], [-3.147, 7.782, -11.572], [0.042, 1.61, -11.578], [-0.128, 10.926, -11.295], [-3.263, 4.575, -11.284], [-1.554, 7.718, -10.552], [1.548, 7.702, -10.55], [-1.51, 1.577, -10.461], [1.531, 1.614, -10.399], [1.895, 4.623, -10.362], [-1.787, 4.592, -10.265], [1.387, 10.757, -10.219], [-1.504, 10.763, -10.108], [1.56, 6.19, -9.333], [-1.538, 6.199, -9.326], [1.507, 9.162, -9.267], [-1.539, 3.054, -9.252], [1.571, 3.1, -9.249], [-1.534, 9.147, -9.234], [-4.641, 6.217, -9.228], [4.611, 6.238, -9.204], [0.012, 6.159, -8.232], [-3.082, 6.185, -8.186], [0.012, 3.1, -8.182], [3.058, 9.209, -8.174], [3.064, 6.199, -8.168], [0.001, 9.179, -8.154], [-3.069, 9.211, -8.148], [-0.001, 0.045, -8.139], [-3.079, 4.621, -7.108], [0.0, 4.637, -7.107], [3.079, 4.628, -7.096], [-0.002, 10.768, -7.094], [0.003, 7.661, -7.072], [-3.074, 7.691, -7.056], [0.004, 1.575, -7.059], [3.064, 7.705, -7.054], [-1.54, 4.624, -6.006], [-4.618, 4.618, -6.002], [1.539, 4.624, -6.0], [4.618, 4.62, -5.996], [-1.534, 7.685, -5.982], [-1.541, 1.552, -5.983], [-4.617, 7.701, -5.978], [1.533, 7.692, -5.976], [-1.541, 3.09, -4.901], [-1.54, 6.151, -4.897], [-4.619, 6.155, -4.901], [1.54, 3.086, -4.9], [1.539, 6.153, -4.896], [1.537, 9.239, -4.9], [-1.538, 9.235, -4.903], [4.619, 6.161, -4.902], [0.0, 0.0, -3.81], [0.0, 3.079, -3.81], [-3.079, 3.079, -3.81], [-3.079, 6.157, -3.81], [3.079, 3.079, -3.81], [3.079, 6.157, -3.81], [0.0, 6.157, -3.81], [0.0, 9.236, -3.81], [0.0, 1.539, -2.721], [0.0, 4.618, -2.721], [-3.079, 4.618, -2.721], [-3.079, 7.696, -2.721], [3.079, 4.618, -2.721], [3.079, 7.696, -2.721], [0.0, 7.696, -2.721], [0.0, 10.775, -2.721], [1.539, 10.775, -1.633], [1.539, 1.539, -1.633], [4.618, 7.696, -1.633], [-1.539, 4.618, -1.633], [-1.539, 7.696, -1.633], [4.618, 4.618, -1.633], [1.539, 4.618, -1.633], [1.539, 7.696, -1.633], [-4.618, 6.157, -0.544], [1.539, 3.079, -0.544], [-1.539, 3.079, -0.544], [-1.539, 6.157, -0.544], [-1.539, 9.236, -0.544], [4.618, 6.157, -0.544], [1.539, 6.157, -0.544], [1.539, 9.236, -0.544], [-3.079, 3.079, 0.544], [-3.079, 6.157, 0.544], [0.0, 0.0, 0.544], [0.0, 3.079, 0.544], [0.0, 6.157, 0.544], [0.0, 9.236, 0.544], [3.079, 3.079, 0.544], [3.079, 6.157, 0.544], [-3.079, 4.618, 1.633], [-3.079, 7.696, 1.633], [0.0, 1.539, 1.633], [0.0, 4.618, 1.633], [0.0, 7.696, 1.633], [0.0, 10.775, 1.633], [3.079, 4.618, 1.633], [3.079, 7.696, 1.633], [4.618, 7.696, 2.721], [-1.539, 4.618, 2.721], [-4.618, 4.618, 2.721], [1.539, 1.539, 2.721], [1.539, 4.618, 2.721], [1.539, 7.696, 2.721], [-1.539, 7.696, 2.721], [4.618, 4.618, 2.721], [-1.539, 3.079, 3.81], [-1.539, 6.157, 3.81], [-4.618, 6.157, 3.81], [1.539, 3.079, 3.81], [1.539, 6.157, 3.81], [1.539, 9.236, 3.81], [-1.539, 9.236, 3.81], [4.618, 6.157, 3.81], [-0.001, 0.0, 4.895], [-0.0, 3.074, 4.899], [-3.078, 3.076, 4.9], [-3.076, 6.157, 4.895], [3.08, 3.074, 4.9], [3.079, 6.156, 4.896], [0.0, 6.156, 4.896], [-0.0, 9.233, 4.9], [-0.003, 10.78, 5.985], [-3.074, 4.623, 5.985], [0.001, 4.617, 5.986], [3.078, 4.617, 5.986], [-0.0, 7.69, 5.997], [-0.001, 1.532, 5.997], [-3.076, 7.689, 5.997], [3.08, 7.69, 5.997], [-4.617, 4.63, 7.059], [1.54, 4.614, 7.069], [4.615, 4.62, 7.071], [-1.534, 4.62, 7.071], [-4.617, 7.684, 7.081], [1.54, 7.686, 7.081], [-1.536, 7.684, 7.088], [4.617, 7.685, 7.087], [1.54, 9.258, 8.137], [1.54, 3.073, 8.159], [-1.539, 3.085, 8.163], [-1.538, 9.242, 8.163], [1.54, 6.135, 8.182], [-4.617, 6.147, 8.19], [4.611, 6.14, 8.195], [-1.53, 6.14, 8.196], [-3.091, 3.104, 9.219], [0.014, 9.261, 9.22], [3.076, 3.082, 9.238], [0.004, 3.082, 9.239], [-0.003, 12.29, 9.276], [-3.073, 6.133, 9.276], [3.065, 6.131, 9.289], [0.017, 6.131, 9.29], [3.033, 7.713, 10.282], [0.048, 7.714, 10.283], [-3.056, 7.679, 10.323], [-0.022, 1.521, 10.324], [3.058, 4.592, 10.395], [0.023, 4.592, 10.397], [-3.082, 4.616, 10.393], [0.004, 10.774, 10.394], [-1.471, 8.004, 11.31], [-1.606, 1.845, 11.31], [1.541, 1.77, 11.337], [1.541, 7.996, 11.378], [-1.559, 10.468, 11.471], [-1.518, 4.311, 11.472], [1.541, 4.268, 11.494], [1.54, 10.507, 11.522], [5.849, 6.451, 12.97], [-2.762, 6.451, 12.973], [1.543, 6.738, 13.487], [-0.552, 8.767, 13.701], [-2.516, 2.608, 13.703], [1.549, 2.603, 13.82], [3.556, 4.842, 14.259], [-0.467, 4.841, 14.259], [-4.609, 4.779, 14.482], [-1.245, 6.894, 14.828], [4.337, 6.893, 14.828], [2.872, 6.938, 14.865], [0.219, 6.938, 14.867], [-5.341, 6.896, 14.937], [-3.881, 6.894, 14.946], [-0.506, 2.157, 15.268], [-2.557, 8.313, 15.271], [1.546, 8.325, 15.317], [-1.247, 9.725, 15.685], [-1.82, 3.568, 15.685], [0.819, 3.584, 15.732], [2.271, 3.583, 15.74], [0.196, 9.707, 15.757], [-3.262, 3.552, 15.756], [1.545, 5.688, 16.382], [5.616, 5.688, 16.358], [-2.518, 5.69, 16.362], [1.552, 1.684, 16.98], [-0.521, 7.837, 16.971], [3.609, 7.833, 16.963], [3.603, 3.828, 17.614], [1.548, 9.987, 17.632], [-0.505, 3.832, 17.612], [2.887, 5.966, 18.242], [-5.318, 5.975, 18.259], [-1.212, 5.973, 18.279], [-3.9, 5.972, 18.267], [0.209, 5.975, 18.263], [4.314, 5.963, 18.264], [1.544, 7.367, 18.65], [-0.501, 1.21, 18.66], [-2.555, 7.359, 18.684], [2.89, 8.761, 19.068], [0.844, 2.611, 19.048], [-1.218, 8.749, 19.09], [2.263, 2.604, 19.092], [0.199, 8.748, 19.066], [-1.85, 2.606, 19.06], [1.555, 4.747, 19.728], [-0.504, 10.9, 19.716], [-2.555, 4.747, 19.708], [-4.611, 6.896, 20.362], [-0.492, 6.87, 20.385], [3.591, 6.884, 20.314], [-2.548, 9.023, 20.983], [1.49, 9.04, 20.96], [-0.449, 2.907, 20.961]]}, "structure_relaxed_in_r2scan": {"lattice_angstrom": [[6.157, 6.157, 0.0], [-6.157, 6.157, 0.0], [-2.511, 2.421, 36.669]], "species": ["C", "C", "C", "C", "C", "C", "Co", "Co", "Co", "C", "C", "C", "C", "C", "C", "Sc", "Sc", "Sc", "Sc", "Sc", "Sc", "Sc", "Sc", "Sc", "C", "C", "C", "C", "C", "C", "Si", "Si", "Si", "Si", "Si", "Si", "Si", "Si", "C", "C", "C", "C", "C", "C", "C", "C", "Si", "Si", "Si", "Si", "Si", "Si", "Si", "Si", "C", "C", "C", "C", "C", "C", "C", "C", "Si", "Si", "Si", "Si", "Si", "Si", "Si", "Si", "C", "C", "C", "C", "C", "C", "C", "C", "Si", "Si", "Si", "Si", "Si", "Si", "Si", "Si", "C", "C", "C", "C", "C", "C", "C", "C", "Si", "Si", "Si", "Si", "Si", "Si", "Si", "Si", "C", "C", "C", "C", "C", "C", "C", "C", "Si", "Si", "Si", "Si", "Si", "Si", "Si", "Si", "C", "C", "C", "C", "C", "C", "C", "C", "Si", "Si", "Si", "Si", "Si", "Si", "Si", "Si", "C", "C", "C", "C", "C", "C", "C", "C", "Si", "Si", "Si", "Si", "Si", "Si", "Si", "Si", "C", "C", "C", "C", "C", "C", "C", "C", "Si", "Si", "Si", "Si", "Si", "Si", "Si", "Si", "C", "C", "C", "C", "C", "C", "C", "C", "Si", "Si", "Si", "Si", "Si", "Si", "Si", "Si", "C", "C", "C", "C", "C", "C", "C", "C", "Si", "Si", "Si", "Si", "Si", "Si", "Si", "Si", "Sc", "Sc", "Si", "Sc", "Sc", "Sc", "Sc", "Sc", "Sc", "C", "C", "C", "C", "C", "C", "Co", "Co", "Co", "C", "C", "C", "C", "C", "C", "Sc", "Sc", "Sc", "Sc", "Sc", "Sc", "Sc", "Sc", "Sc", "C", "C", "C", "C", "C", "C", "Co", "Co", "Co", "C", "C", "C", "C", "C", "C", "Sc", "Sc", "Sc", "Sc", "Sc", "Sc", "Sc", "Sc", "Sc"], "cartesian_positions_angstrom": [[-1.443, 2.583, -15.017], [0.664, 8.713, -15.049], [-0.753, 8.713, -15.007], [1.322, 2.557, -14.981], [-3.401, 8.709, -14.983], [3.303, 8.732, -14.98], [2.005, 10.124, -14.606], [-0.056, 3.944, -14.565], [-2.082, 10.094, -14.526], [0.657, 11.542, -14.312], [-0.751, 11.528, -14.29], [-2.793, 5.374, -14.19], [2.732, 5.31, -14.114], [1.321, 5.323, -14.171], [-1.385, 5.315, -14.128], [-0.097, 1.391, -13.771], [1.946, 7.445, -13.448], [-1.964, 7.462, -13.438], [0.024, 9.639, -12.946], [2.073, 3.344, -12.842], [-2.233, 3.46, -12.733], [-4.357, 5.914, -12.387], [4.268, 5.777, -12.334], [0.034, 5.464, -12.259], [0.003, 7.629, -11.71], [3.139, 7.604, -11.562], [-3.148, 7.783, -11.57], [0.004, 1.564, -11.561], [-0.168, 10.887, -11.266], [-3.297, 4.522, -11.275], [-1.553, 7.705, -10.521], [1.551, 7.691, -10.517], [-1.508, 1.573, -10.405], [1.506, 1.608, -10.399], [1.922, 4.619, -10.354], [-1.733, 4.582, -10.315], [1.364, 10.733, -10.206], [-1.546, 10.75, -10.083], [1.558, 6.18, -9.322], [-1.552, 6.186, -9.319], [1.5, 9.153, -9.251], [-1.543, 3.057, -9.236], [1.568, 3.089, -9.253], [-1.543, 9.138, -9.216], [-4.651, 6.202, -9.238], [4.604, 6.225, -9.176], [-0.0, 6.15, -8.23], [-3.09, 6.175, -8.193], [0.007, 3.096, -8.18], [3.059, 9.21, -8.173], [3.06, 6.198, -8.151], [-0.007, 9.171, -8.145], [-3.08, 9.193, -8.142], [-0.003, 0.041, -8.136], [-3.086, 4.618, -7.104], [-0.003, 4.63, -7.099], [3.073, 4.618, -7.09], [-0.002, 10.763, -7.089], [-0.002, 7.655, -7.065], [-3.084, 7.678, -7.051], [0.004, 1.568, -7.055], [3.06, 7.706, -7.045], [-1.544, 4.62, -6.007], [-4.62, 4.615, -5.998], [1.534, 4.62, -5.998], [4.616, 4.616, -5.996], [-1.541, 7.679, -5.982], [-1.542, 1.55, -5.982], [-4.62, 7.696, -5.974], [1.529, 7.689, -5.974], [-1.541, 3.087, -4.896], [-1.541, 6.148, -4.893], [-4.62, 6.152, -4.895], [1.539, 3.083, -4.894], [1.539, 6.151, -4.891], [1.535, 9.236, -4.895], [-1.539, 9.232, -4.9], [4.619, 6.157, -4.899], [0.0, 0.0, -3.81], [0.0, 3.079, -3.81], [-3.079, 3.079, -3.81], [-3.079, 6.157, -3.81], [3.079, 3.079, -3.81], [3.079, 6.157, -3.81], [0.0, 6.157, -3.81], [0.0, 9.236, -3.81], [0.0, 1.539, -2.721], [0.0, 4.618, -2.721], [-3.079, 4.618, -2.721], [-3.079, 7.696, -2.721], [3.079, 4.618, -2.721], [3.079, 7.696, -2.721], [0.0, 7.696, -2.721], [0.0, 10.775, -2.721], [1.539, 10.775, -1.633], [1.539, 1.539, -1.633], [4.618, 7.696, -1.633], [-1.539, 4.618, -1.633], [-1.539, 7.696, -1.633], [4.618, 4.618, -1.633], [1.539, 4.618, -1.633], [1.539, 7.696, -1.633], [-4.618, 6.157, -0.544], [1.539, 3.079, -0.544], [-1.539, 3.079, -0.544], [-1.539, 6.157, -0.544], [-1.539, 9.236, -0.544], [4.618, 6.157, -0.544], [1.539, 6.157, -0.544], [1.539, 9.236, -0.544], [-3.079, 3.079, 0.544], [-3.079, 6.157, 0.544], [0.0, 0.0, 0.544], [0.0, 3.079, 0.544], [0.0, 6.157, 0.544], [0.0, 9.236, 0.544], [3.079, 3.079, 0.544], [3.079, 6.157, 0.544], [-3.079, 4.618, 1.633], [-3.079, 7.696, 1.633], [0.0, 1.539, 1.633], [0.0, 4.618, 1.633], [0.0, 7.696, 1.633], [0.0, 10.775, 1.633], [3.079, 4.618, 1.633], [3.079, 7.696, 1.633], [4.618, 7.696, 2.721], [-1.539, 4.618, 2.721], [-4.618, 4.618, 2.721], [1.539, 1.539, 2.721], [1.539, 4.618, 2.721], [1.539, 7.696, 2.721], [-1.539, 7.696, 2.721], [4.618, 4.618, 2.721], [-1.539, 3.079, 3.81], [-1.539, 6.157, 3.81], [-4.618, 6.157, 3.81], [1.539, 3.079, 3.81], [1.539, 6.157, 3.81], [1.539, 9.236, 3.81], [-1.539, 9.236, 3.81], [4.618, 6.157, 3.81], [-0.002, 0.004, 4.892], [-0.001, 3.079, 4.898], [-3.078, 3.081, 4.899], [-3.076, 6.161, 4.892], [3.08, 3.079, 4.898], [3.079, 6.161, 4.894], [-0.0, 6.16, 4.894], [-0.001, 9.238, 4.899], [-0.002, 10.786, 5.982], [-3.075, 4.629, 5.983], [-0.0, 4.624, 5.984], [3.08, 4.624, 5.983], [0.0, 7.696, 5.994], [-0.003, 1.537, 5.992], [-3.075, 7.694, 5.992], [3.079, 7.696, 5.994], [-4.617, 4.638, 7.06], [1.54, 4.628, 7.064], [4.617, 4.632, 7.07], [-1.537, 4.632, 7.07], [-4.617, 7.69, 7.073], [1.54, 7.698, 7.082], [-1.536, 7.692, 7.085], [4.616, 7.692, 7.085], [1.54, 9.268, 8.136], [1.54, 3.082, 8.136], [-1.542, 3.094, 8.155], [-1.535, 9.252, 8.155], [1.54, 6.15, 8.178], [-4.617, 6.156, 8.183], [4.613, 6.152, 8.193], [-1.533, 6.152, 8.193], [-3.09, 3.122, 9.224], [0.014, 9.279, 9.224], [3.074, 3.102, 9.216], [0.007, 3.102, 9.216], [0.001, 12.298, 9.279], [-3.077, 6.141, 9.279], [3.066, 6.145, 9.286], [0.014, 6.145, 9.286], [3.045, 7.732, 10.284], [0.036, 7.732, 10.283], [-3.067, 7.71, 10.306], [-0.009, 1.553, 10.306], [3.06, 4.596, 10.367], [0.021, 4.595, 10.368], [-3.085, 4.625, 10.399], [0.009, 10.782, 10.398], [-1.491, 7.992, 11.326], [-1.585, 1.834, 11.326], [1.541, 1.771, 11.337], [1.54, 7.988, 11.38], [-1.566, 10.511, 11.496], [-1.51, 4.353, 11.496], [1.541, 4.328, 11.483], [1.54, 10.533, 11.576], [5.86, 6.408, 13.004], [-2.773, 6.406, 13.004], [1.544, 6.743, 13.512], [-0.544, 8.731, 13.69], [-2.524, 2.574, 13.692], [1.545, 2.608, 13.827], [3.596, 4.836, 14.259], [-0.508, 4.835, 14.261], [-4.615, 4.724, 14.463], [-1.252, 6.874, 14.86], [4.342, 6.876, 14.857], [2.884, 6.894, 14.903], [0.206, 6.894, 14.902], [-5.326, 6.888, 14.964], [-3.897, 6.886, 14.964], [-0.497, 2.165, 15.241], [-2.569, 8.32, 15.239], [1.544, 8.317, 15.321], [-1.238, 9.682, 15.718], [-1.831, 3.525, 15.724], [0.825, 3.565, 15.76], [2.266, 3.564, 15.762], [0.186, 9.668, 15.791], [-3.256, 3.515, 15.785], [1.546, 5.656, 16.418], [5.636, 5.66, 16.379], [-2.545, 5.658, 16.384], [1.552, 1.656, 17.034], [-0.529, 7.782, 17.016], [3.613, 7.788, 17.016], [3.605, 3.801, 17.657], [1.54, 9.951, 17.677], [-0.512, 3.805, 17.658], [2.887, 5.93, 18.284], [-5.325, 5.935, 18.293], [-1.224, 5.928, 18.308], [-3.899, 5.934, 18.293], [0.206, 5.932, 18.293], [4.32, 5.936, 18.282], [1.539, 7.334, 18.693], [-0.502, 1.179, 18.695], [-2.56, 7.326, 18.713], [2.883, 8.727, 19.114], [0.836, 2.573, 19.105], [-1.224, 8.711, 19.116], [2.263, 2.57, 19.124], [0.194, 8.709, 19.121], [-1.85, 2.575, 19.112], [1.562, 4.703, 19.753], [-0.514, 10.857, 19.746], [-2.567, 4.702, 19.743], [-4.615, 6.856, 20.38], [-0.501, 6.824, 20.403], [3.592, 6.852, 20.348], [-2.554, 8.988, 21.036], [1.484, 8.995, 21.017], [-0.456, 2.863, 21.011]]}}], "notes_on_the_results": {"notes": ["the search could add or remove atoms at the chemical potentials given, as if from a reservoir, and the interface energy includes what that gained; had the two crystals been their only source, with pure elements left over, the same cells would give 2.64 J/m², or less if those elements reacted in turn"]}, "run_times": ["structure search with the learned potential PET-MAD, 3 runs (184 to 255 atoms): 1,114 to 1,400 s each on 16 vCPUs (AMD EPYC, Intel Xeon).", "r²SCAN relaxation in our DFT code, 2 runs (184 to 255 atoms): 362 to 445 s each on 16 vCPUs (Intel Xeon).", "r²SCAN single point in our DFT code (184 atoms): 1,652 s on 16 vCPUs (Intel Xeon).", "r²SCAN single point in our DFT code (255 atoms): 304 s on 16 vCPUs (Intel Xeon)."]}